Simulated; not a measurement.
{"formula": "NbAsO4", "space_group": "P2_1", "property": "effective masses", "method": {"name": "r²SCAN without spin–orbit coupling or phonons, as the bare bands' conductivity masses, averaged over each edge's carriers at 300 K", "program": "The DFT code and BoltzTraP2 26.3.1", "known_error": "We have no test on bands as narrow as its holes', whose masses depend strongly on the functional, and whose real carriers often hop as small polarons, while in our tests the electrons' masses of 12 semiconductors were 8% off HSE06's."}, "notes": ["A carrier's mass is the harmonic mean over directions.", "The distance to the next band is the least at one k-point, among the states within 0.1 eV of the edge.", "Coordinates of k are in the reciprocal axes of the conventional cell.", "The remaining notes are on the crystal's structure and ground state.", "In a wide-gap oxide of Ti, V, Nb, Ta, Mo or W, the gap in r²SCAN is typically 0 to 15% below the measured edge of absorption, by our tests."], "caution": "The crystal's structure or ground state is in some doubt; see the notes after the results.", "values": {"electron_mass_mₑ": 1.6, "electron_masses_by_direction_mₑ": {"along b": 0.83, "at 4° from c": 1.9, "at 4° from the normal to the bc plane": 11}, "electron_density_of_states_mass_mₑ": 2.7, "effective_density_of_conduction_states_at_300_K_per_cm3": 1.1e+20, "conduction_bottom_at": "zone-boundary point k = (0.5, 0, 0)", "distance_to_the_next_conduction_band_eV": 0.35, "hole_mass_mₑ": 4.0, "hole_masses_by_direction_mₑ": {"at 6° from a": 2.3, "along b": 6.1, "at 6° from the normal to the ab plane": 6.9}, "hole_density_of_states_mass_mₑ": 6.2, "effective_density_of_valence_states_at_300_K_per_cm3": 3.9e+20, "valence_top_at": "zone-boundary point k = (0.5, 0.5, −0.5)", "distance_to_the_next_valence_band_eV": 0.0}, "structure": {"cell": {"a": 5.621, "b": 5.362, "c": 6.977, "beta": 109}, "sites": [["Nb", "2a", 0.1522, 0, 0.1965], ["As", "2a", 0.2918, 0.8514, 0.6837], ["O", "2a", 0.0672, 0.7366, 0.0218], ["O", "2a", -0.0619, 0.1139, 0.3475], ["O", "2a", 0.3253, 0.8153, 0.4408], ["O", "2a", 0.5587, 0.6628, 0.8185]], "relaxed_in": "r²SCAN", "starting_structure": "a calculated one from the Alexandria database"}, "ground_state": {"method": "r²SCAN", "program": "dft", "energy_above_hull_meV_per_atom": 40, "magnetic_order": "none"}, "notes_on_the_results": {"notes": ["Two bands meet at the valence top, to within 5 meV.", "The remaining notes are on the crystal's structure and ground state.", "The crystal's relaxation moved far from the starting structure.", "Another structure of this formula, one built by analogy with a form of BiNbO₄, in space group P-1, lies 21 meV per atom below the crystal."]}, "run_times": {"this_property": ["r²SCAN single point with band energies, 5 runs (12 atoms, 48 k-points): from 7 s (bands at 255 k-points) to 24 s (bands at 320 k-points) on 16 vCPUs, summing to 62 s.", "r²SCAN single point with band energies (12 atoms, 48 k-points, bands at 2 k-points): 15 s on 4 vCPUs (Intel Xeon).", "BoltzTraP2, band interpolation and Boltzmann transport (12 atoms, 4 bands, 598 irreducible k-points): 8 s on 4 vCPUs (Intel Xeon).", "Together these used 18 vCPU-minutes."]}}